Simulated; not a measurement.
{"formula": "NiPu2O8", "space_group": "C2/m", "property": "orbital make-up of the electronic states", "method": {"name": "r²SCAN+U (U = 2.4 eV on Ni and 1 eV on Pu), with Löwdin's projections of the states", "program": "dft", "known_error": "We haven't tested it with a U on an f shell, and without a U another choice of orbitals often changes a share by 10 to 60% of itself, and typically moves a centre by 0.1 eV, or by 0.3 for an early metal's d and 0.7 for a metal's p."}, "notes": ["The DFT code projects the states on free atoms' orbitals, made orthogonal by Löwdin's method, and our own script averages over energy, so counts and shares are approximate.", "A shell's centre is the mean energy of the middle 80% of its filled states, over all its element's atoms, and its marks are the means around their 10% and 90% points. Its count includes its share of the bonds, so a formally empty shell has one too.", "What a shell has below the lowest energy that is counted, as in the 2s bands of N, O and F, is left out, so its count can be short.", "Energies are from the valence-band top, and states are counted down to −12 eV. A shell may have gaps between its marks, so its centre is a mean and needn't be a level. Weight in a distant band can pull a mark far out, and the centre too.", "The U lowers the filled states of the shell that it acts on and raises the empty ones, so these figures depend on its size.", "In reality the 5f states of Pu are much changed by spin–orbit coupling and by correlation, which are left out, so their figures are only a rough guide.", "The shares of the highest filled and the lowest empty state are means over any states that are degenerate with them. Those within 0.3 eV can differ, since a flatter band nearby can outweigh that state.", "The rest of the states lies in shells that aren't named, such as most elements' outer s, or in no orbital, as between the atoms. Most metals' empty p shells aren't projected on, so their neighbours' counts and shares take in part of that weight.", "The d shell of Pu is wide enough to take in part of the neighbours' states, so its weight in the filled states can be too high.", "The remaining notes are on the crystal's structure and ground state.", "In our tests on oxides, the gap in r²SCAN with a U missed measured ones by 0.5 eV on average, and was about as often too wide as too narrow.", "With spin–orbit coupling a gap in r²SCAN+U is usually too narrow, so it needn't be nearer the real one than the gap without.", "r²SCAN+U can choose the wrong magnetic order, or give one to a crystal that really has none."], "caution": "The crystal's structure or ground state is in some doubt; see the notes after the results.", "values": {"filled_shells": {"Ni 3d": {"electrons_per_atom": 8.1, "centre_eV": -2.73, "lower_mark_eV": -5.1, "upper_mark_eV": -0.9}, "Pu 6d": {"electrons_per_atom": 1.5, "centre_eV": -3.58, "lower_mark_eV": -4.9, "upper_mark_eV": -1.6}, "Pu 5f": {"electrons_per_atom": 4.8, "centre_eV": -1.75, "lower_mark_eV": -3.7, "upper_mark_eV": -0.5}, "O 2p": {"electrons_per_atom": 4.4, "centre_eV": -2.51, "lower_mark_eV": -4.5, "upper_mark_eV": -0.5}}, "shares_within_0.3_eV_of_the_valence_band_top_percent": {"O 2p": 66, "Pu 5f": 21, "Ni 3d": 7, "Pu 6d": 1, "the rest": 5}, "shares_within_0.3_eV_of_the_conduction_band_bottom_percent": {"Pu 5f": 78, "O 2p": 18, "Pu 6d": 1, "the rest": 3}, "shares_of_the_highest_filled_state_percent": {"O 2p": 81, "Pu 5f": 13, "Ni 3d": 3, "the rest": 3}, "shares_of_the_lowest_empty_state_percent": {"Pu 5f": 83, "O 2p": 12, "Pu 6d": 1, "the rest": 4}}, "structure": {"cell": {"a": 8.962, "b": 6.442, "c": 4.828, "beta": 101.09}, "sites": [["Ni", "2a", 0, 0, 0], ["Pu", "4i", 0.3478, 0, 0.7319], ["O", "4i", 0.1427, 0, 0.7373], ["O", "4i", 0.435, 0, 0.2263], ["O", "8j", 0.1447, 0.213, 0.2431]], "relaxed_in": "r²SCAN+U (U = 2.4 eV on Ni and 1 eV on Pu)", "starting_structure": "a calculated one from the Alexandria database"}, "ground_state": {"method": "r²SCAN+U", "program": "dft", "energy_above_hull_meV_per_atom": 256, "magnetic_order": "antiferromagnetic", "kind_of_order_is_decided_in_this_method": false}, "notes_on_the_results": {"notes": ["The remaining notes are on the crystal's structure and ground state.", "The ground state's moments on plutonium are the spins alone, without the orbital moments that spin–orbit coupling brings. The real moments on plutonium, and their order, may be quite different, or they may vanish.", "The magnetic order is undecided, since the lowest states are too close to rank with confidence.", "The gap depends on the order: in r²SCAN+U and on the same k-points, another state, with a net moment of 4.0 μB per formula unit, has a gap that is 0.25 eV narrower.", "The electrons with a U may settle in several states, and this is the lowest that a search found in this cell."]}, "run_times": {"this_property": ["r²SCAN+U single point with density of states (22 atoms, 75 k-points, 726-point k-mesh for the density of states, spin-polarised): 54 s on 16 vCPUs (AMD EPYC)."]}}